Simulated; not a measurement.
{"formula": "SrIr2Ga2", "space_group": "P4/nmm", "property": "optical response and colour of a metal", "method": {"name": "r²SCAN", "program": "dft", "known_error": "In our tests on 21 metals, its reflectance near 633 nm missed the measured one by 4 percentage points in the median, but by 19 to 28 in copper, TiN and AuAl₂, and in an earlier test by 38 in VN."}, "notes": ["The spectrum is that of independent particles, without local fields or spin–orbit coupling. The free electrons' damping isn't calculated, but taken as 0.1 eV. The transitions between bands are smeared by 0.1 eV, and their lifetimes, which would smooth peaks and dips, are left out.", "A reflectance is a flat surface's at normal incidence, and the colour is that of its mirror reflection in daylight. They and ε are means over polarisations. The film is free-standing and has that mean ε, and the sunlight is AM1.5G. The sphere is far smaller than the wavelength, and a value for a range is a mean over photon energy.", "The lowest plasmon is taken as the first energy at which ε₁ rises through zero with an ε₂ under 2, or under 5 if that zero is sharp. The strongest peak of energy loss can lie far higher. Over 8 eV ε₁ often grazes zero, so the plasmon can be many eV wide, and another zero could have counted. Its energy hasn't been tested against measurement."], "structure": {"origin_choice": 2, "cell": {"a": 4.317, "c": 10.201}, "sites": [["Sr", "2c", 0.25, 0.25, 0.2419], ["Ir", "2a", 0.75, 0.25, 0], ["Ir", "2c", 0.25, 0.25, 0.6261], ["Ga", "2b", 0.75, 0.25, 0.5], ["Ga", "2c", 0.25, 0.25, 0.8758]], "relaxed_in": "r²SCAN", "starting_structure": "a calculated one from the Open Quantum Materials Database"}, "values": {"unscreened_plasma_energy_of_free_electrons_eV": 3.78, "least_unscreened_plasma_energy_over_polarisations_eV": 2.43, "polarisation_of_plasmon_and_onset": "across c", "lowest_plasmon_eV": 13.4, "interband_onset_eV": null, "reflectance_percent": {"450 nm": 56, "550 nm": 59, "633 nm": 58, "650 nm": 58}, "permittivity_at_633_nm": {"ε1": -2.2, "ε2": 24}, "interband_ε2": {"0.5 eV": 52, "0.75 eV": 33, "1 eV": 31, "1.25 eV": 26, "1.5 eV": 25, "2 eV": 23, "3 eV": 12, "5 eV": 5.2}, "plasmonic_quality_−ε1/ε2_at_633_nm": 0.09, "colour_CIELAB": {"L*": 81, "a*": -1, "b*": 2, "C*": 3}, "sunlight_absorbed_by_an_opaque_piece_percent": 41, "daylight_through_a_10_nm_film_percent": 21, "width_of_hyperbolic_range_eV": 0.0, "absorption_of_a_small_sphere_in_water_um2_per_um3": {"400 to 700 nm": 16, "700 to 1350 nm": 5.2}, "mean_interband_ε2_from_800_to_2500_nm": 31}, "ground_state": {"method": "r²SCAN", "program": "dft", "energy_above_hull_meV_per_atom": 46, "magnetic_order": "none"}, "notes_on_the_results": {"notes": ["The free electrons' plasma energy is 3.78 eV (4.3 across c and 2.4 along c). The plasmon is given for light polarised across c, where the crystal conducts best. That polarisation's ε₁ first rises through zero at 1.25 eV, but with an ε₂ of 21 that is too damped to count as a plasmon. The lowest zero that is sharp, or has little loss, is the plasmon at 13.40 eV. By axis, the lowest plasmons are: none under 8 eV (a zero at 1.25 eV is too damped) across c and 6.42 eV (a zero at 0.29 eV is too damped) along c.", "For light polarised across c, the ε₂ of the transitions between bands is already over 1 at 0.3 eV, the lowest energy that is looked at, so no onset is given. A clear window, in which it stays under 1 just above the plasmon, is looked for only where the plasmon lies under 5 eV.", "The absorption of a small sphere of it in water has no strong, clear peak between 0.5 and 5 eV, but rises to 82 μm² per μm³ by 5 eV. The sphere's plasmon needs ε₁ near −3.5 and a small ε₂.", "From 0.3 eV, the lowest energy that is looked at, to 1.24 eV, ε₁ is negative for one polarisation and positive for another, and that is the widest of several such stretches. But to count as hyperbolic it has to be larger in size than ε₂ in both, and no such range is 0.05 eV wide. Within that stretch it comes nearest at 0.80 eV, where ε is −17 + 34i across c and 19 + 38i along c.", "The remaining notes are on the crystal's structure and ground state.", "The crystal lies 46 meV per atom above another structure of this formula, one built by analogy with a form of SrRh₂Ga₂, in space group Fddd."]}, "run_times": {"this_property": ["r²SCAN single point with independent-particle optics (10 atoms, 294 k-points, 147-point k-mesh for the optics, 158 bands, k·p interpolation between the k-points): 2.1 min on 4 vCPUs (Intel Xeon)."]}}